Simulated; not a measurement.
{"formula": "CaSn4Se5", "space_group": "Immm", "property": "Mössbauer parameters", "of": {"nucleus": "119Sn"}, "method": {"name": "r²SCAN+rVV10", "program": "dft", "known_error": "In our tests its isomer shifts missed 27 measured ones by 0.12 mm/s on average, and its splittings were typically a quarter off, and too large for tin(II)."}, "notes": ["The parameters are for atoms at rest. Velocities are for the γ ray of 23.87 keV. The splitting has the sign of eQVzz, for the excited level's tabulated quadrupole moment Q of −132 mb (Stone, IAEA, INDC(NDS)-0833, 2021). A site's number counts its element's sites in the structure's order.", "The isomer shift is against CaSnO₃ or SnO₂, from the density at the nucleus by a straight line that is fitted to the measured shifts of 27 sites. How well it ranks similar crystals hasn't been tested.", "Spin–orbit coupling is left out, which can move the gradients at and beside Sn. In our tests it moved some heavy elements' by next to nothing, and Bi's in Bi₂Se₃ by over half."], "caution": "The crystal's structure or ground state is in some doubt; see the notes after the results.", "values": {"sites": {"Sn1": {"isomer_shift_mm_per_s": 3.81, "quadrupole_splitting_mm_per_s": 0.25, "Vzz_1e21_V_per_m2": -2.98, "asymmetry": 0.17, "Vzz_axis": "along b (towards a neighbouring Se)"}, "Sn2": {"isomer_shift_mm_per_s": 3.72, "quadrupole_splitting_mm_per_s": 0.1, "Vzz_1e21_V_per_m2": -1.25, "asymmetry": 0.15, "Vzz_axis": "along b (towards a neighbouring Se)"}}, "mean_isomer_shift_mm_per_s": 3.77}, "structure": {"cell": {"a": 4.233, "b": 5.978, "c": 21.226}, "sites": [["Ca", "2a", 0, 0, 0], ["Sn", "4i", 0, 0, 0.2006], ["Sn", "4i", 0, 0, 0.4007], ["Se", "2d", 0.5, 0, 0.5], ["Se", "4j", 0.5, 0, 0.0978], ["Se", "4j", 0.5, 0, 0.2999]], "relaxed_in": "r²SCAN+rVV10", "starting_structure": "a calculated one from the Alexandria database"}, "ground_state": {"method": "r²SCAN+rVV10", "program": "dft", "energy_above_hull_meV_per_atom": 51, "magnetic_order": "none"}, "notes_on_the_results": {"notes": ["By Löwdin's projections, Sn1's valence shell holds 1.90 s and 1.70 p electrons, of which the p orbital along the axis of Vzz holds 0.59 electrons, and the two across it 0.56 each on average; Sn2's valence shell holds 1.88 s and 1.75 p electrons, of which the p orbital along the axis of Vzz holds 0.59 electrons, and the two across it 0.58 each on average. These counts move charge from anions to cations, so they compare only between sites with like neighbours, and to about 0.03 electron. In our tests an imbalance of under 0.2 electron followed the gradient poorly. In a few test crystals an s electron was worth about +3.6 mm/s of shift, and a p electron −0.4.", "The remaining notes are on the crystal's structure and ground state.", "In r²SCAN+rVV10, a gap as narrow as this crystal's is often half the real one, or less."]}, "run_times": {"this_property": ["r²SCAN+rVV10 single point with electric field gradients (10 atoms, 200 k-points): 26 s on 4 vCPUs (AMD EPYC).", "r²SCAN+rVV10 single point (10 atoms, 200 k-points): 37 s on 4 vCPUs (AMD EPYC).", "Together these used 4.2 vCPU-minutes."]}}